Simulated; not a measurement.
{"formula": "Rh", "space_group": "Fm-3m", "property": "relaxed structure and ground state", "method": {"name": "BLYP", "program": "dft", "in_general": "The crystal is relaxed with density functional theory in a plane-wave PAW code, using BLYP, a GGA functional, with spin. DFT starts from a learned potential's guess (PET-MAD or PET-OMat) where that lies near the starting structure, and from the starting structure too where the guess goes far. A few collinear magnetic orders are tried wherever a moment survives, and the relaxation keeps the starting symmetry unless such an order lowers it. All this is at 0 K, for perfectly ordered crystals, without zero-point energy, spin–orbit coupling, a Hubbard U or long-range dispersion forces."}, "values": {"volume_Å3_per_atom": 14.82, "density_g_per_cm3": 11.53, "formation_energy_eV_per_atom": 0.0, "band_gap_eV": 0.0, "magnetic_order": "none"}, "structure": {"cell": {"a": 3.899}, "sites": [["Rh", "4a", 0, 0, 0]], "relaxed_in": "BLYP", "starting_structure": "a measured one from the Crystallography Open Database", "before_relaxation": {"space_group": "Fm-3m", "cell": {"a": 3.803}, "sites": [["Rh", "4a", 0, 0, 0]]}}, "measured": ["Measured at an unlisted temperature: a = 3.803 Å (Wyckoff, Crystal Structures, volume 1, 1963; COD 9008482). The relaxed volume is 7.8% larger."], "notes_on_the_results": {"notes": ["Relaxed Rh: space group Fm-3m, 1 atom in the primitive cell, 14.82 Å³ per atom, 11.53 g/cm³", "Neighbours: Rh has 12 Rh at 2.76 Å [cuboctahedron].", "Formation energy: 0.000 eV per atom, from fcc Rh (space group Fm-3m).", "Magnetism: no moments. No lower state came from starting with parallel or opposed spins.", "Band gap (BLYP): none, so it is a metal. The density of states at the Fermi level, averaged over about 0.1 eV, is 1.50 per eV per atom."]}, "run_times": {"this_calculation": ["BLYP single point, 6 runs: from 1 s (1 atom, 9×9×9 k-mesh, spin-polarised) to 7 s (2 atoms, 2,048 k-points, spin-polarised, light settings) on 4 vCPUs, summing to 15 s.", "BLYP relaxation, 2 runs (1 atom): 3 s (24×24×24 k-mesh, 2 steps) and 4 s (19×19×19 k-mesh, 6 steps) on 4 vCPUs (AMD EPYC).", "BLYP single point with band energies (1 atom, 14×14×14 k-mesh, bands at 413 k-points): 1 s on 4 vCPUs (AMD EPYC).", "Together these used 92 vCPU-seconds."]}}